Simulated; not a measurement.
{"formula": "IrV2S4", "space_group": "C2/m", "property": "relaxed structure and formation energy", "method": {"name": "r²SCAN", "program": "dft", "known_error": "On magnetic metals in our tests, it missed measured formation enthalpies by 0.08 eV per atom and volumes by 2% on average. Its competing phases and elements may have used any of our builds. Put on one zero, their energies agreed within 0.13 meV per atom in nine of ten, but about one magnetic run in fifty ended in another state."}, "notes": ["A learned potential took the relaxation's first steps, and DFT finished it. No distortion of lower symmetry was looked for, except any that an order of spins or orbitals brings, so the crystal may be unstable against one.", "The values with spin–orbit coupling rest on a further run, with no atom moved and the spins started along c. All the others leave it out.", "The hull is built from a list of measured and predicted phases of these elements, in the same method. Most of those were relaxed by a learned potential and then loosely by DFT, which in a few left the potential's cell as it was.", "In our tests the cohesive energies of 22 transition metals missed by 0.4 eV per atom on average, and a compound carries its elements' errors in proportion.", "The states at the Fermi level are averaged over about 0.1 eV.", "A label such as S1 counts that element's sites, in the structure's order.", "The formation energy is relative to fcc Ir, bcc V and orthorhombic S₈.", "Our list of phases has no other structure of this formula, so none was compared.", "Without a U, r²SCAN can turn an insulating sulfide or selenide with moments into a metal, as r²SCAN did GaV₄S₈ in our tests, though most such metals had no gap in HSE06 either.", "r²SCAN can give a metal moments that are too large, or that the real one lacks, and can choose the wrong order."], "structure": {"cell": {"a": 12.207, "b": 3.466, "c": 5.962, "beta": 115.46}, "sites": [["Ir", "2a", 0, 0, 0], ["V", "4i", 0.2682, 0, 0.3107], ["S", "4i", 0.1108, 0, 0.4391], ["S", "4i", 0.3679, 0, 0.0219]], "relaxed_in": "r²SCAN", "before_relaxation": {"source": "a calculated one from the Alexandria database", "space_group": "C2/m", "cell": {"a": 12.168, "b": 3.328, "c": 5.829, "beta": 114.88}, "sites": [["Ir", "2a", 0, 0, 0], ["V", "4i", 0.2609, 0, 0.3188], ["S", "4i", 0.1068, 0, 0.4514], ["S", "4i", 0.3592, 0, 0.0188]]}}, "values": {"formation_energy_eV_per_atom": -0.952, "energy_above_hull_meV_per_atom": 79, "cohesive_energy_eV_per_atom": 4.99, "band_gap_eV": 0.0, "states_at_fermi_level_per_eV_per_atom": 0.27, "unenhanced_sommerfeld_coefficient_mJ_per_K2_per_mol_of_atoms": 0.64, "density_g_per_cm3": 6.16, "volume_Å3_per_atom": 16.27, "magnetic_order": "antiferromagnetic", "kind_of_order_is_decided_in_this_method": true, "net_moment_μB_per_formula_unit": 0.0, "formation_energy_with_spin_orbit_eV_per_atom": -0.952, "band_gap_with_spin_orbit_eV": 0.0, "states_at_fermi_level_with_spin_orbit_per_eV_per_atom": 0.24, "dimensions_of_bonding": 3, "is_polar": false, "nearest_neighbours_Å": {"V–S": 2.35, "Ir–S": 2.37}, "neighbours": {"Ir": "6 S (2 at 2.37 and 4 at 2.41 Å) and 2 V at 2.99 Å [IrS₆ octahedron]", "V": "6 S (3 at 2.35, 1 at 2.50 and 2 at 2.62 Å), 1 Ir at 2.99 Å and 2 V at 3.03 Å [VS₆ octahedron, uneven bonds, angles 79 to 100°]", "S1": "3 V at 2.35 Å and 1 Ir at 2.37 Å", "S2": "2 Ir at 2.41 Å and 3 V (1 at 2.50 and 2 at 2.62 Å)"}, "shortest_distances_of_other_pairs_Å": {"Ir–Ir": 3.47}, "lowest_mixture_of_other_formulas": [{"formula": "V3S4", "space_group": "C2/m", "share_of_atoms": 0.657, "formation_energy_eV_per_atom": -1.304, "structure_is_from": "the Materials Project"}, {"formula": "Ir2S3", "space_group": "Pbcn", "share_of_atoms": 0.327, "formation_energy_eV_per_atom": -0.505, "structure_is_from": "the Materials Project"}, {"formula": "VIr3", "space_group": "P6_3/mmc", "share_of_atoms": 0.016, "formation_energy_eV_per_atom": -0.554, "structure_is_from": "the Materials Project"}], "energy_above_that_mixture_meV_per_atom": 79}, "notes_on_the_results": {"notes": ["Through its 6 S, Ir shares faces with 2 V, edges with 2 Ir, and corners with 12 V. Through its 6 S, V shares a face with 1 Ir, edges with 6 V, and corners with 6 Ir.", "The VIr₃ in the mixture lies 19 meV per atom below a measured form, which is in space group Pm-3m (COD 1538096).", "In its magnetic order, a distortion shifts atoms by up to 0.02 Å, which is averaged out in the structure that is given. Before that averaging, V has 6 S at 2.32 to 2.63 Å.", "It has no gap, as the valence and conduction bands overlap, by at least 0.30 eV.", "With spin–orbit coupling it has no gap, as the valence and conduction bands overlap by at least 0.27 eV. Without it there is none, as they overlap by at least 0.30 eV. The two overlaps come from different k-points, so a change in them needn't all be the coupling's."]}, "run_times": {"relaxation_and_ground_state": ["The learned potential PET-OMat, first guess at the structure, which DFT may not use (7 atoms): 10 s on 4 vCPUs (AMD EPYC).", "r²SCAN single point, 13 runs (7 atoms): from 9 s (324 k-points, light settings) to 21 s (324 k-points, spin-polarised, light settings) on 4 vCPUs (AMD EPYC), summing to 3.1 min.", "r²SCAN single point, 22 runs: from 7 s (7 atoms, 972 k-points) to 38 s (14 atoms, 392 k-points, spin-polarised) on 16 vCPUs, summing to 5.6 min.", "r²SCAN relaxation, 7 runs: from 12 s (7 atoms, 384 k-points, 7 steps) to 65 s (14 atoms, 6×6×6 k-mesh, spin-polarised, 9 steps) on 16 vCPUs (AMD EPYC), summing to 4.2 min.", "r²SCAN single point with band energies, 3 runs (14 atoms, 432 k-points, spin-polarised): from 22 s (bands at 15 k-points) to 52 s (bands at 484 k-points) on 16 vCPUs (AMD EPYC), summing to 1.7 min.", "r²SCAN single point with density of states (14 atoms, 100 k-points, 800-point k-mesh for the density of states, spin-polarised): 22 s on 16 vCPUs (AMD EPYC).", "r²SCAN+SOC single point with density of states (14 atoms, 100 k-points, 800-point k-mesh for the density of states): 2.0 min on 16 vCPUs (AMD EPYC).", "r²SCAN+SOC single point with band energies (14 atoms, 100 k-points, bands at 14 k-points): 37 s on 16 vCPUs (AMD EPYC).", "Together these used 4.1 vCPU-hours."]}}